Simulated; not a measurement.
{"formula": "Ca2Rh4InSb3", "space_group": "P-4m2", "property": "Mössbauer parameters", "of": {"nucleus": "121Sb"}, "method": {"name": "r²SCAN", "program": "dft", "known_error": "In our tests its isomer shifts missed 16 measured ones by 0.5 mm/s on average, and its quadrupole couplings missed 83 measured ones of various elements, three of them Sb's, by 10% in the median."}, "notes": ["The parameters are for atoms at rest. Velocities are for the γ ray of 37.13 keV. The coupling is eQVzz, for the ground level's tabulated quadrupole moment Q of −543 mb (Stone, IAEA, INDC(NDS)-0833, 2021). A site's number counts its element's sites in the structure's order.", "The isomer shift is against InSb, from the density at the nucleus by a straight line that is fitted to the measured shifts of 16 sites. In our tests that line put InSb itself at +0.47 mm/s, and not at zero. How well it ranks similar crystals hasn't been tested.", "Spin–orbit coupling is left out, which can move the gradients at and beside In and Sb. In our tests it moved some heavy elements' by next to nothing, and Bi's in Bi₂Se₃ by over half."], "values": {"sites": {"Sb1": {"isomer_shift_mm_per_s": 1.82, "quadrupole_coupling_mm_per_s": 3.68, "Vzz_1e21_V_per_m2": -8.4, "asymmetry": 0, "Vzz_axis": "along c"}, "Sb2": {"isomer_shift_mm_per_s": 1.99, "quadrupole_coupling_mm_per_s": 4.23, "Vzz_1e21_V_per_m2": -9.65, "asymmetry": 0.29, "Vzz_axis": "along c (towards a neighbouring Rh)"}}, "mean_isomer_shift_mm_per_s": 1.93}, "structure": {"cell": {"a": 4.366, "c": 11.025}, "sites": [["Ca", "2g", 0, 0.5, 0.2489], ["Rh", "1a", 0, 0, 0], ["Rh", "1b", 0.5, 0.5, 0], ["Rh", "2g", 0, 0.5, 0.6375], ["In", "1c", 0.5, 0.5, 0.5], ["Sb", "1d", 0, 0, 0.5], ["Sb", "2g", 0, 0.5, 0.868]], "relaxed_in": "r²SCAN", "starting_structure": "a calculated one from the Alexandria database"}, "ground_state": {"method": "r²SCAN", "program": "dft", "energy_above_hull_meV_per_atom": 46, "magnetic_order": "none"}, "notes_on_the_results": {"notes": ["By Löwdin's projections, Sb1's valence shell holds 1.45 s and 3.40 p electrons, of which the p orbital along the axis of Vzz holds 1.24 electrons, and the two across it 1.08 each on average; Sb2's valence shell holds 1.52 s and 3.47 p electrons, of which the p orbital along the axis of Vzz holds 1.16 electrons, and the two across it 1.15 each on average. These counts move charge from anions to cations, so they compare only between sites with like neighbours, and to about 0.03 electron. In our tests an imbalance of under 0.2 electron followed the gradient poorly. In a few test crystals an s electron was worth about −19 mm/s of shift, and a p electron +1."]}, "run_times": {"this_property": ["r²SCAN single point with electric field gradients, 2 runs (10 atoms): 17 s (968 k-points) and 27 s (1,960 k-points) on 16 vCPUs (AMD EPYC).", "r²SCAN single point (10 atoms, 384 k-points): 43 s on 4 vCPUs (AMD EPYC).", "Together these used 15 vCPU-minutes."]}}